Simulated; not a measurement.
{"step": "MoO2I2* + H* → MoO2I* + HI*", "covered_by": "H*, 12 in the cell, or 10.7 a nm²", "face": "Mo(110)", "about": "Part of a network of reactions for the thermal atomic layer deposition of Mo on itself. The slab was cut from the crystal at rev-vdW-DF2's lattice (a = 3.149 Å), and is 6.7 Å thick, with its lowest 50% of atoms held. In rev-vdW-DF2's tests of this slab with Cl, CO and an adatom, a finer k-mesh than the energies' moved an energy of adsorption by up to 0.03 eV (1.5%), a wider cell (where the site was the same) by 0.02 eV (0.8%), and more held layers by 0.02 eV (0.9%), where the percentages are of those energies' mean size. ", "method": "Plane-wave PAW DFT in our DFT code. rev-vdW-DF2 made the structures and vibrations, from starts that learned potentials proposed, and r²SCAN+rVV10, optB88-vdW and RPBE are single points on those structures. optB88-vdW is close kin to rev-vdW-DF2, so their agreement shows little. RPBE has no dispersion, so it binds large fragments too weakly, to the slab and to each other. A star marks what is adsorbed. Energies are electronic, with no zero-point energy unless they say so. PET-MAD ran with D3 dispersion. The slab is Mo64, with its lowest 32 atoms held, in a cell of 1.12 nm² by 25 Å, with a dipole correction. Its k-mesh is 2×2 shifted for structures and 3×3 for energies, which are extrapolated from a Gaussian smearing of 0.2 eV. Each energy had a search for lower electronic states. rev-vdW-DF2's also tested for a magnet, and the other methods have spin only where it found one. In a bond or a structure the slab's atoms are marked (s) and the layer's (l), and z is from the slab's highest atom under the layer alone. Atoms count as bonded within 1.22 times the sum of their covalent radii plus 0.1 Å, and hollows of different stacking aren't told apart. Wavenumbers are with the slab held still, so by the reduced mass the stretch of a bond to one of its atoms is too low, by up to about half where that atom is much the lighter. The layer is held still too, so the stretch of a heavy atom's bond to one of its light atoms can be several times too low. The layer's copies are spectators, and whatever the equation names is added to them. Every structure has that same count, which stay whole on the slab but are arranged anew, and its energy is taken against the layer alone, as its own search arranged it, which needn't be the lowest way. What is added can squeeze the spectators into the rest of a small cell, which can cost more than on a wide face at this coverage. Only a metal atom that is added, bare or in a complex, may bond to spectators, and not if one of its ligands is their like. Any other bond to one counts as another species, and so as another step. Whether such a layer would form, or last at a process's temperature, isn't tested here. Each reactant and product is at its lowest found, in a cell of its own with the whole layer. But MoO2I2* was sought by landing the free molecule, so a lower form may lie behind a barrier. A path may pass through such a form, and the values still count from the given one.", "the_layer_alone_in_rev-vdW-DF2": {"copies_by_their_bonds": {"H to 3 Mo": 12}}, "search": "The learned potential PET-MAD began 36 scans and 80 guesses with the bonds half made, and refined the lowest. DFT tried 4 of its lowest paths, and a lower one may exist. Moves between sites, of the spectators too, are taken to be faster than the step.", "known_errors": ["Against 15 barriers of small molecules on Ru, Rh, Ir and NiAl, derived from measurements (three are those of functionals that match molecular beams, one of them RPBE), the mean absolute error was 0.41 eV (46% of the mean size) in rev-vdW-DF2, 0.50 (55%) in r²SCAN+rVV10, 0.35 (39%) in optB88-vdW and 0.16 (18%) in RPBE. On average rev-vdW-DF2 put the 7 from the gas 0.56 eV (77%) too low, the 5 splittings on the surface 0.29 eV (31%) too low and the 3 recombinations 0.28 eV (22%) too high. In rev-vdW-DF2, 29 differences between them of over 0.2 eV (0.87 on average) were 58% off, and 86% had the right sign. So rev-vdW-DF2 missed our pass mark (0.2 eV and 25%, with differences under 50% off and 85% right in sign). RPBE met it. Trends between faces are barely tested. No measured case had a halogen, a precursor or a large ligand, or was on Mo or a silicide.", "In all 26 whole reactions that were checked against tabulated enthalpies (of metal halides, carbonyls and RuO₄), all four methods put the way from the gaseous precursor to the film too far uphill, by a mean 1.6 to 1.9 eV a molecule (47% to 57% of the mean size). Their spread doesn't show this error, and how it's shared among the steps is unknown.", "That check is of clean faces. Among spectators only two values were checked, water's binding among O on Ru and CO's barrier to burning among O on Rh (with 0.44 of a layer, against the measured 0.5), and the mean absolute error was 0.18 eV (20% of the mean size) in rev-vdW-DF2, 0.33 (37%) in r²SCAN+rVV10, 0.18 (21%) in optB88-vdW and 0.27 (30%) in RPBE. These are too few for a pass.", "A lower arrangement may exist. A fragment that is no step's reactant has seldom had such a start.", "Of 161 random states and tops on covered faces, a search twice as long from another seed found one lower by over 0.1 eV for 29 (18%), by 1.12 eV at most, and only a higher one for 25. It found one for 1 of the 2 that had none.", "In 14 random cases with no spin in the narrower cells, VASP's r²SCAN+rVV10 gave the saddles' heights over their two ends within 0.008 eV of this program's on average (1.0% of their mean size), and 0.04 eV at worst."], "outcome": "On the lowest proposed path DFT couldn't converge this step's saddle, so the barrier is only an estimate, which may be too high or too low. The top is no stationary point: DFT relaxed it with its reacting coordinates held where PET-MAD's path was highest, and with springs on any other bond within the adsorbate that was about to part. ", "in_rev-vdW-DF2": {"apart": {"MoO2I2*": "Mo to 4 Mo; I to 3 Mo; O to 2 Mo; O to 3 Mo", "H*": "H to 3 Mo"}, "at_the_top": {"bonds_to_the_slab_Å": {"Mo1–Mo(s)": [2.83, 2.97, 3.15], "I2–Mo(s)": [2.85, 2.96], "I3–Mo(s)": [2.91, 3.01, 3.33], "O4–Mo(s)": [2.07], "O5–Mo(s)": [2.14, 2.21], "H6–Mo(s)": [2.03, 2.17]}, "own_bonds_Å": {"Mo1–I3": 2.9, "Mo1–O4": 1.81, "Mo1–O5": 1.89, "I2–H6": 1.77}, "bader_charge_e": -1.56, "bader_charges_e": {"Mo1": 1.17, "I2": -0.15, "I3": -0.34, "O4": -0.93, "O5": -1.05, "H6": -0.26}, "work_function_eV": {"the_layer_alone": 4.84, "with_it": 4.54}, "wavenumbers_cm-1": "188i 35 63 70 88 99 124 136 176 180 223 251 355 372 567 633 705 1227", "to_the_nearest_spectators_Å": ["O5–H(l) 2.24", "O4–H(l) 2.28", "I2–H(l) 2.87"], "structure_Å": "Mo1 0.00 0.00 2.00; I2 4.60 1.05 2.54; I3 1.09 2.63 2.57; O4 -1.68 0.65 2.17; O5 0.27 -1.86 1.79; H6 3.91 2.12 1.31; Mo(s) 1.62 -1.95 0.14; Mo(s) 0.77 0.73 -0.15; Mo(s) -1.08 -1.96 0.04; Mo(s) -2.00 0.69 0.12; Mo(s) 3.43 0.68 -0.04; Mo(s) 6.16 0.62 0.06; Mo(s) -0.19 3.26 0.04; Mo(s) 2.54 3.20 0.01; H(l) 1.29 -3.70 1.03; H(l) -3.42 -0.30 1.03; H(l) 5.67 -1.08 0.94"}}, "notes": ["On the clean face's lowest proposed path DFT found no saddle, as it only rises towards the products, so there is no top to compare."], "doubts": ["Some of these results are doubtful; see the notes after them."], "notes_on_the_results": {"doubts": ["On PET-MAD 12 of 56 starts of MoO2I2* broke up, so it may split where it reaches the slab, as most of those starts put it in a ready hole in the layer. Its state is only the lowest that stayed whole.", "On PET-MAD 109 of 112 starts of MoO2I2* on the clean face broke up, so it may split as it lands. Its state is only the lowest that stayed whole."]}, "run_times": ["a search for a fragment's layers with the learned potential PET-MAD (90 atoms): 822 s on 16 vCPUs (AMD EPYC).", "anneals by molecular dynamics, and relaxations with a learned potential, and not DFT (76 atoms): 95 s on one shared H100.", "relaxations with a learned potential, and not DFT (76 atoms): 1 s on one shared H100.", "rev-vdW-DF2 relaxation of a slab in our DFT code, 4 runs (76 atoms): 32 to 35 s each on 16 vCPUs (AMD EPYC).", "rev-vdW-DF2 single point on a slab in our DFT code, with a search for lower electronic states, 4 runs (76 to 82 atoms): 19 to 391 s each on 16 vCPUs (AMD EPYC).", "a search for a fragment's poses with the learned potential PET-MAD (69 atoms): 658 s on 16 vCPUs (AMD EPYC).", "a search for a step's saddles with the learned potential PET-MAD, 2 runs (70 to 82 atoms): 761 to 1,765 s each on 16 vCPUs (AMD EPYC, Intel Xeon).", "a search for a fragment's poses among spectators with the learned potential PET-MAD (81 atoms): 465 s on 16 vCPUs (AMD EPYC).", "rev-vdW-DF2 search for a saddle and its ends in our DFT code, with the learned potential PET-MAD choosing the steps (82 atoms): 623 s on 16 vCPUs (AMD EPYC).", "r²SCAN+rVV10 single point on a slab in our DFT code, with a search for lower electronic states, 2 runs (76 to 82 atoms): 164 to 496 s each on 16 vCPUs (AMD EPYC, Intel Xeon).", "optB88-vdW single point on a slab in our DFT code, with a search for lower electronic states, 2 runs (76 to 82 atoms): 36 to 60 s each on 16 vCPUs (AMD EPYC).", "RPBE single point on a slab in our DFT code, with a search for lower electronic states, 2 runs (76 to 82 atoms): 33 to 377 s each on 16 vCPUs (AMD EPYC, Intel Xeon).", "rev-vdW-DF2 force constants of an adsorbate by finite differences in our DFT code (82 atoms): 657 s on 16 vCPUs (AMD EPYC)."]}